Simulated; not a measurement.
{"material": "amorphous P₀.₈La₀.₂O₂.₃ on GaN", "family": "amorphous insulators on GaN and silicon carbide", "design": {"channel": "GaN", "host": "P", "guest": "La", "share": 0.2, "nitrogen": 0}, "what": "one periodic stack of amorphous P₀.₈La₀.₂O₂.₃ and GaN(0001), with two interfaces", "formula": "Ga120La7H18N120O87P27", "method": "Quenched from the melt with the learned potential PET-MAD, and partly relaxed in r²SCAN with the channel's inner planes held. The barriers use this stack's line-up, HSE06 edges for the channel, and dielectric-dependent PBE0 edges for the vibrating glass. The channel is two mirrored halves, whose backs are capped with hydrogen and face each other across a gap.", "check_against_measurements": {"summary": "Barriers for holes were compared with 18 photoemission values from three groups, mostly of simple oxides on GaN. A change of insulator within one group's values was 0.63 eV off, against 1.03 eV for predicting no change, but among the metal oxides alone it was hardly better than predicting no change. Barriers for electrons failed the same check (1.6 eV off, no better than no change), and oxynitrides, the interface's own dipole and the other properties are unchecked.", "properties": {"barrier for holes": {"bar": "missed, with an error in a change of 0.63 eV, where 0.5 was allowed and predicting no change gives 1.03", "least_change_taken_as_resolved": "0.65 eV"}}, "failed": {"barrier for electrons": "an error in a change of 1.63 eV, against a bar of 0.50 and 1.60 for predicting no change"}}, "known_limit": "Against 12 measured cases on GaN and SiC, ten of this method's conduction edges were within about 0.8 eV, as often high as low. MgO's was about 3 eV too low, and that of an oxide of Al and Ti 1.5 eV too high. So a change in the barrier for electrons between insulators was no better than predicting none.", "caveats": ["By our own rule, a cell is partly crystallised if its cations' strongest Bragg peak is over half a perfect crystal's. Glassy ones have 0.15 to 0.4 of it, and some lie between.", "The hybrid's gaps of these glasses can miss those of real films by about 2 eV either way. Silica's is 9.9 eV against a measured 8.9 (Afanas'ev and Stesmans, 2000), and MgO's barriers on GaN are 2.3 eV for holes and 0.1 for electrons, against a measured 1.2 and 2.8 (Supardan and colleagues, 2019)."], "quench_ps": 14.1, "partly_crystallised": false, "strongest_bragg_peak_of_the_cations": 0.275, "barriers_ev": {"electrons": 4.433, "holes": 1.445}, "r2scan_gap_at_one_k_point_ev": 1.773, "largest_force_left_ev_angstrom": 0.071, "structure_from_learned_potential": {"lattice_angstrom": [[9.567, 5.524, 0.0], [-9.567, 5.524, 0.0], [0.0, 0.0, 47.86]], "sites_fractional": [["Ga", 0.0028, 0.5059, 0.5911], ["Ga", 0.1667, 0.8387, 0.5843], ["Ga", 0.9992, 0.0039, 0.5841], ["Ga", 0.17, 0.3322, 0.5852], ["Ga", 0.331, 0.6689, 0.5874], ["Ga", 0.3366, 0.1688, 0.5844], ["Ga", 0.5021, 0.5047, 0.5854], ["Ga", 0.6657, 0.8323, 0.5832], ["Ga", 0.5001, 0.0044, 0.5857], ["Ga", 0.6673, 0.3363, 0.5847], ["Ga", 0.8324, 0.6681, 0.5876], ["Ga", 0.8331, 0.1699, 0.5865], ["N", 0.1646, 0.6677, 0.5736], ["N", 0.3362, 0.0027, 0.5713], ["N", 0.1694, 0.1658, 0.5715], ["N", 0.333, 0.5032, 0.5736], ["N", 0.4974, 0.8357, 0.5737], ["N", 0.5016, 0.3389, 0.572], ["N", 0.6678, 0.6675, 0.5709], ["N", 0.8307, 0.003, 0.5725], ["N", 0.668, 0.1686, 0.5723], ["N", 0.8369, 0.5024, 0.5748], ["N", 0.9958, 0.8349, 0.573], ["N", 0.0026, 0.3348, 0.5736], ["Ga", 0.1656, 0.6655, 0.5326], ["Ga", 0.3339, 0.0004, 0.5312], ["Ga", 0.1674, 0.1666, 0.5312], ["Ga", 0.3335, 0.5007, 0.5322], ["Ga", 0.4987, 0.8334, 0.5321], ["Ga", 0.5004, 0.3344, 0.5315], ["Ga", 0.6671, 0.6662, 0.5312], ["Ga", 0.833, 0.001, 0.5316], ["Ga", 0.667, 0.1666, 0.5317], ["Ga", 0.8351, 0.501, 0.5329], ["Ga", 0.9986, 0.8329, 0.532], ["Ga", 0.0002, 0.3339, 0.5326], ["N", 0.0, 0.5, 0.5186], ["N", 0.1667, 0.8333, 0.5186], ["N", 0.0, 0.0, 0.5186], ["N", 0.1667, 0.3333, 0.5186], ["N", 0.3333, 0.6667, 0.5186], ["N", 0.3333, 0.1667, 0.5186], ["N", 0.5, 0.5, 0.5186], ["N", 0.6667, 0.8333, 0.5186], ["N", 0.5, 0.0, 0.5186], ["N", 0.6667, 0.3333, 0.5186], ["N", 0.8333, 0.6667, 0.5186], ["N", 0.8333, 0.1667, 0.5186], ["Ga", 0.0, 0.5, 0.4777], ["Ga", 0.1667, 0.8333, 0.4777], ["Ga", 0.0, 0.0, 0.4777], ["Ga", 0.1667, 0.3333, 0.4777], ["Ga", 0.3333, 0.6667, 0.4777], ["Ga", 0.3333, 0.1667, 0.4777], ["Ga", 0.5, 0.5, 0.4777], ["Ga", 0.6667, 0.8333, 0.4777], ["Ga", 0.5, 0.0, 0.4777], ["Ga", 0.6667, 0.3333, 0.4777], ["Ga", 0.8333, 0.6667, 0.4777], ["Ga", 0.8333, 0.1667, 0.4777], ["N", 0.1667, 0.6667, 0.4643], ["N", 0.3333, 1.0, 0.4643], ["N", 0.1667, 0.1667, 0.4643], ["N", 0.3333, 0.5, 0.4643], ["N", 0.5, 0.8333, 0.4643], ["N", 0.5, 0.3333, 0.4643], ["N", 0.6667, 0.6667, 0.4643], ["N", 0.8333, 1.0, 0.4643], ["N", 0.6667, 0.1667, 0.4643], ["N", 0.8333, 0.5, 0.4643], ["N", 0.0, 0.8333, 0.4643], ["N", 1.0, 0.3333, 0.4643], ["Ga", 0.1667, 0.6667, 0.4234], ["Ga", 0.3333, 1.0, 0.4234], ["Ga", 0.1667, 0.1667, 0.4234], ["Ga", 0.3333, 0.5, 0.4234], ["Ga", 0.5, 0.8333, 0.4234], ["Ga", 0.5, 0.3333, 0.4234], ["Ga", 0.6667, 0.6667, 0.4234], ["Ga", 0.8333, 1.0, 0.4234], ["Ga", 0.6667, 0.1667, 0.4234], ["Ga", 0.8333, 0.5, 0.4234], ["Ga", 0.0, 0.8333, 0.4234], ["Ga", 1.0, 0.3333, 0.4234], ["N", 0.0, 0.5, 0.4101], ["N", 0.1667, 0.8333, 0.4101], ["N", 0.0, 0.0, 0.4101], ["N", 0.1667, 0.3333, 0.4101], ["N", 0.3333, 0.6667, 0.4101], ["N", 0.3333, 0.1667, 0.4101], ["N", 0.5, 0.5, 0.4101], ["N", 0.6667, 0.8333, 0.4101], ["N", 0.5, 0.0, 0.4101], ["N", 0.6667, 0.3333, 0.4101], ["N", 0.8333, 0.6667, 0.4101], ["N", 0.8333, 0.1667, 0.4101], ["Ga", 0.0, 0.5, 0.3692], ["Ga", 0.1667, 0.8333, 0.3692], ["Ga", 0.0, 0.0, 0.3692], ["Ga", 0.1667, 0.3333, 0.3692], ["Ga", 0.3333, 0.6667, 0.3692], ["Ga", 0.3333, 0.1667, 0.3692], ["Ga", 0.5, 0.5, 0.3692], ["Ga", 0.6667, 0.8333, 0.3692], ["Ga", 0.5, 0.0, 0.3692], ["Ga", 0.6667, 0.3333, 0.3692], ["Ga", 0.8333, 0.6667, 0.3692], ["Ga", 0.8333, 0.1667, 0.3692], ["N", 0.1667, 0.6667, 0.3558], ["N", 0.3333, 1.0, 0.3558], ["N", 0.1667, 0.1667, 0.3558], ["N", 0.3333, 0.5, 0.3558], ["N", 0.5, 0.8333, 0.3558], ["N", 0.5, 0.3333, 0.3558], ["N", 0.6667, 0.6667, 0.3558], ["N", 0.8333, 1.0, 0.3558], ["N", 0.6667, 0.1667, 0.3558], ["N", 0.8333, 0.5, 0.3558], ["N", 0.0, 0.8333, 0.3558], ["N", 1.0, 0.3333, 0.3558], ["H", 0.3333, 1.0, 0.3345], ["H", 0.1667, 0.1667, 0.3345], ["H", 0.3333, 0.5, 0.3345], ["H", 0.5, 0.8333, 0.3345], ["H", 0.6667, 0.6667, 0.3345], ["H", 0.6667, 0.1667, 0.3345], ["H", 0.8333, 0.5, 0.3345], ["H", 0.0, 0.8333, 0.3345], ["H", 1.0, 0.3333, 0.3345], ["Ga", 0.0008, 0.5084, 0.9977], ["Ga", 0.1715, 0.8378, 0.0002], ["Ga", 0.0047, 0.0023, 0.0015], ["Ga", 0.1721, 0.3344, 0.9993], ["Ga", 0.3303, 0.666, 0.9995], ["Ga", 0.3338, 0.167, 0.0021], ["Ga", 0.5077, 0.5068, 0.999], ["Ga", 0.6649, 0.8324, 0.0007], ["Ga", 0.4992, 0.0008, 0.0011], ["Ga", 0.6682, 0.3307, 0.0004], ["Ga", 0.8373, 0.6703, 0.0021], ["Ga", 0.8346, 0.167, 0.001], ["N", 0.1655, 0.6662, 0.0135], ["N", 0.3383, 0.0046, 0.0147], ["N", 0.1682, 0.1695, 0.0151], ["N", 0.3379, 0.5014, 0.0124], ["N", 0.4973, 0.8328, 0.0129], ["N", 0.5038, 0.3372, 0.012], ["N", 0.6709, 0.6703, 0.0143], ["N", 0.8341, 0.9996, 0.0128], ["N", 0.6682, 0.1661, 0.0147], ["N", 0.8324, 0.4988, 0.0131], ["N", 0.0037, 0.8367, 0.0143], ["N", 0.0035, 0.3389, 0.0105], ["Ga", 0.1663, 0.6664, 0.054], ["Ga", 0.3339, 0.0003, 0.0549], ["Ga", 0.1668, 0.1672, 0.055], ["Ga", 0.3342, 0.5001, 0.0537], ["Ga", 0.4991, 0.833, 0.0542], ["Ga", 0.5008, 0.3344, 0.0539], ["Ga", 0.6671, 0.6669, 0.0547], ["Ga", 0.8334, 0.9996, 0.0543], ["Ga", 0.6665, 0.1664, 0.0549], ["Ga", 0.8336, 0.4995, 0.0542], ["Ga", 0.0012, 0.8342, 0.0547], ["Ga", 0.0012, 0.3351, 0.0533], ["N", 0.0, 0.5, 0.0676], ["N", 0.1667, 0.8333, 0.0676], ["N", 0.0, 0.0, 0.0676], ["N", 0.1667, 0.3333, 0.0676], ["N", 0.3333, 0.6667, 0.0676], ["N", 0.3333, 0.1667, 0.0676], ["N", 0.5, 0.5, 0.0676], ["N", 0.6667, 0.8333, 0.0676], ["N", 0.5, 0.0, 0.0676], ["N", 0.6667, 0.3333, 0.0676], ["N", 0.8333, 0.6667, 0.0676], ["N", 0.8333, 0.1667, 0.0676], ["Ga", 0.0, 0.5, 0.1085], ["Ga", 0.1667, 0.8333, 0.1085], ["Ga", 0.0, 0.0, 0.1085], ["Ga", 0.1667, 0.3333, 0.1085], ["Ga", 0.3333, 0.6667, 0.1085], ["Ga", 0.3333, 0.1667, 0.1085], ["Ga", 0.5, 0.5, 0.1085], ["Ga", 0.6667, 0.8333, 0.1085], ["Ga", 0.5, 0.0, 0.1085], ["Ga", 0.6667, 0.3333, 0.1085], ["Ga", 0.8333, 0.6667, 0.1085], ["Ga", 0.8333, 0.1667, 0.1085], ["N", 0.1667, 0.6667, 0.1219], ["N", 0.3333, 1.0, 0.1219], ["N", 0.1667, 0.1667, 0.1219], ["N", 0.3333, 0.5, 0.1219], ["N", 0.5, 0.8333, 0.1219], ["N", 0.5, 0.3333, 0.1219], ["N", 0.6667, 0.6667, 0.1219], ["N", 0.8333, 1.0, 0.1219], ["N", 0.6667, 0.1667, 0.1219], ["N", 0.8333, 0.5, 0.1219], ["N", 0.0, 0.8333, 0.1219], ["N", 1.0, 0.3333, 0.1219], ["Ga", 0.1667, 0.6667, 0.1628], ["Ga", 0.3333, 1.0, 0.1628], ["Ga", 0.1667, 0.1667, 0.1628], ["Ga", 0.3333, 0.5, 0.1628], ["Ga", 0.5, 0.8333, 0.1628], ["Ga", 0.5, 0.3333, 0.1628], ["Ga", 0.6667, 0.6667, 0.1628], ["Ga", 0.8333, 1.0, 0.1628], ["Ga", 0.6667, 0.1667, 0.1628], ["Ga", 0.8333, 0.5, 0.1628], ["Ga", 0.0, 0.8333, 0.1628], ["Ga", 1.0, 0.3333, 0.1628], ["N", 0.0, 0.5, 0.1762], ["N", 0.1667, 0.8333, 0.1762], ["N", 0.0, 0.0, 0.1762], ["N", 0.1667, 0.3333, 0.1762], ["N", 0.3333, 0.6667, 0.1762], ["N", 0.3333, 0.1667, 0.1762], ["N", 0.5, 0.5, 0.1762], ["N", 0.6667, 0.8333, 0.1762], ["N", 0.5, 0.0, 0.1762], ["N", 0.6667, 0.3333, 0.1762], ["N", 0.8333, 0.6667, 0.1762], ["N", 0.8333, 0.1667, 0.1762], ["Ga", 0.0, 0.5, 0.2171], ["Ga", 0.1667, 0.8333, 0.2171], ["Ga", 0.0, 0.0, 0.2171], ["Ga", 0.1667, 0.3333, 0.2171], ["Ga", 0.3333, 0.6667, 0.2171], ["Ga", 0.3333, 0.1667, 0.2171], ["Ga", 0.5, 0.5, 0.2171], ["Ga", 0.6667, 0.8333, 0.2171], ["Ga", 0.5, 0.0, 0.2171], ["Ga", 0.6667, 0.3333, 0.2171], ["Ga", 0.8333, 0.6667, 0.2171], ["Ga", 0.8333, 0.1667, 0.2171], ["N", 0.1667, 0.6667, 0.2304], ["N", 0.3333, 1.0, 0.2304], ["N", 0.1667, 0.1667, 0.2304], ["N", 0.3333, 0.5, 0.2304], ["N", 0.5, 0.8333, 0.2304], ["N", 0.5, 0.3333, 0.2304], ["N", 0.6667, 0.6667, 0.2304], ["N", 0.8333, 1.0, 0.2304], ["N", 0.6667, 0.1667, 0.2304], ["N", 0.8333, 0.5, 0.2304], ["N", 0.0, 0.8333, 0.2304], ["N", 1.0, 0.3333, 0.2304], ["H", 0.3333, 1.0, 0.2518], ["H", 0.1667, 0.1667, 0.2518], ["H", 0.3333, 0.5, 0.2518], ["H", 0.5, 0.8333, 0.2518], ["H", 0.6667, 0.6667, 0.2518], ["H", 0.6667, 0.1667, 0.2518], ["H", 0.8333, 0.5, 0.2518], ["H", 0.0, 0.8333, 0.2518], ["H", 1.0, 0.3333, 0.2518], ["P", 0.8628, 0.9524, 0.8394], ["P", 0.5611, 0.3157, 0.6875], ["O", 0.5615, 0.5477, 0.9613], ["O", 0.8137, 0.1698, 0.6269], ["O", 0.5075, 0.0431, 0.6252], ["O", 0.0161, 0.7288, 0.9213], ["O", 0.3064, 0.1583, 0.9636], ["O", 0.1781, 0.572, 0.7534], ["O", 0.0926, 0.9199, 0.8783], ["O", 0.3173, 0.8338, 0.7395], ["O", 0.4531, 0.6855, 0.8712], ["P", 0.316, 0.6343, 0.9307], ["O", 0.3074, 0.0476, 0.7504], ["P", 0.4344, 0.561, 0.8515], ["O", 0.985, 0.3263, 0.8287], ["O", 0.5286, 0.0299, 0.9617], ["P", 0.7852, 0.4642, 0.8947], ["O", 0.6462, 0.3075, 0.6232], ["O", 0.9011, 0.9616, 0.6794], ["O", 0.6661, 0.156, 0.8668], ["O", 0.2086, 0.6438, 0.8579], ["O", 0.8661, 0.6889, 0.9638], ["P", 0.9202, 0.2977, 0.6449], ["O", 0.7452, 0.1917, 0.8037], ["O", 0.3964, 0.948, 0.7878], ["P", 0.123, 0.9604, 0.8476], ["O", 0.4303, 0.8728, 0.8424], ["La", 0.0755, 0.3659, 0.8772], ["O", 0.2942, 0.4338, 0.7115], ["O", 0.2084, 0.5067, 0.9156], ["O", 0.4619, 0.6377, 0.9266], ["O", 0.4244, 0.3196, 0.6945], ["P", 0.357, 0.7224, 0.8495], ["O", 0.3839, 0.1846, 0.6223], ["O", 0.9212, 0.9562, 0.7607], ["P", 0.4066, 0.4061, 0.7208], ["O", 0.5452, 0.0607, 0.747], ["O", 0.3285, 0.4191, 0.8604], ["La", 0.0701, 0.4187, 0.7129], ["O", 0.7526, 0.5531, 0.8732], ["O", 0.1884, 0.9106, 0.6206], ["O", 0.6335, 0.8058, 0.9626], ["O", 0.5416, 0.5074, 0.7326], ["O", 0.0617, 0.8409, 0.8265], ["O", 0.6468, 0.6975, 0.6658], ["O", 0.8151, 0.8626, 0.8139], ["P", 0.5996, 0.6792, 0.9434], ["O", 0.7938, 0.519, 0.9248], ["O", 0.2025, 0.8564, 0.9641], ["O", 0.0033, 0.4207, 0.6256], ["O", 0.6759, 0.2921, 0.9615], ["O", 0.9555, 0.1625, 0.79], ["O", 0.1499, 0.1096, 0.662], ["La", 0.5004, 0.1129, 0.8265], ["O", 0.1828, 0.2981, 0.9611], ["P", 0.0967, 0.1731, 0.6395], ["P", 0.1015, 0.7898, 0.6408], ["O", 0.4321, 0.7864, 0.6688], ["O", 0.6392, 0.3275, 0.8973], ["O", 0.9903, 0.0528, 0.6214], ["P", 0.6493, 0.6711, 0.6353], ["O", 0.3243, 0.2732, 0.7421], ["O", 0.3875, 0.6247, 0.8264], ["O", 0.3003, 0.6716, 0.6251], ["P", 0.674, 0.5072, 0.8429], ["O", 0.9546, 0.1593, 0.8952], ["O", 0.0871, 0.7399, 0.7646], ["O", 0.0889, 0.6511, 0.7152], ["O", 0.0226, 0.2395, 0.6565], ["O", 0.7121, 0.7225, 0.922], ["O", 0.5818, 0.3537, 0.8417], ["O", 0.2041, 0.7721, 0.6603], ["O", 0.7955, 0.1464, 0.9624], ["O", 0.7763, 0.5772, 0.8201], ["O", 0.2023, 0.5497, 0.6712], ["O", 0.7806, 0.6727, 0.6243], ["P", 0.5107, 0.1803, 0.6333], ["O", 0.5829, 0.5848, 0.8447], ["P", 0.6552, 0.1587, 0.7231], ["O", 0.2905, 0.6192, 0.9626], ["O", 0.3388, 0.7708, 0.9191], ["P", 0.0081, 0.1105, 0.7643], ["La", 0.2498, 0.9229, 0.9215], ["O", 0.8018, 0.8782, 0.8662], ["P", 0.2899, 0.6864, 0.657], ["O", 0.0195, 0.8391, 0.6599], ["La", 0.9186, 0.7637, 0.788], ["P", 0.3087, 0.1764, 0.7663], ["P", 0.1555, 0.6895, 0.7438], ["P", 0.6685, 0.1553, 0.9525], ["O", 0.0394, 0.2085, 0.7406], ["O", 0.2745, 0.0633, 0.8416], ["O", 0.6806, 0.4425, 0.6775], ["P", 0.3902, 0.9676, 0.7575], ["O", 0.1568, 0.1262, 0.7772], ["O", 0.6796, 0.1482, 0.9197], ["O", 0.1112, 0.9702, 0.7064], ["O", 0.654, 0.8082, 0.6217], ["O", 0.5043, 0.1843, 0.666], ["O", 0.4143, 0.2257, 0.7886], ["O", 0.0356, 0.035, 0.9628], ["La", 0.6745, 0.9281, 0.6669], ["P", 0.0389, 0.9655, 0.6807], ["O", 0.8713, 0.3229, 0.6719], ["O", 0.2081, 0.2923, 0.6224], ["P", 0.9282, 0.6284, 0.9435], ["O", 0.0096, 0.6632, 0.6232], ["O", 0.9798, 0.541, 0.959], ["P", 0.6038, 0.1697, 0.8931], ["O", 0.5757, 0.2411, 0.7145], ["O", 0.9017, 0.4448, 0.8859], ["O", 0.5179, 0.5416, 0.6236], ["O", 0.0308, 0.0393, 0.8411], ["O", 0.7954, 0.2553, 0.7341], ["La", 0.9196, 0.9612, 0.909], ["O", 0.1751, 0.134, 0.9207], ["P", 0.8765, 0.1995, 0.8139], ["O", 0.4496, 0.0859, 0.8955], ["O", 0.8266, 0.0717, 0.8354], ["O", 0.641, 0.059, 0.7003], ["P", 0.1778, 0.1624, 0.9515]]}, "structure_after_r2scan": {"lattice_angstrom": [[9.567, 5.524, 0.0], [-9.567, 5.524, 0.0], [0.0, 0.0, 47.86]], "sites_fractional": [["Ga", 0.0016, 0.5042, 0.5923], ["Ga", 0.1682, 0.8365, 0.5841], ["Ga", 0.9989, 0.002, 0.5838], ["Ga", 0.1696, 0.3303, 0.5857], ["Ga", 0.3295, 0.6654, 0.5873], ["Ga", 0.3362, 0.1674, 0.5844], ["Ga", 0.5016, 0.5023, 0.5852], ["Ga", 0.6655, 0.8305, 0.5846], ["Ga", 0.5, 0.0031, 0.586], ["Ga", 0.6669, 0.3343, 0.5848], ["Ga", 0.8327, 0.6654, 0.5877], ["Ga", 0.8323, 0.1672, 0.5864], ["N", 0.164, 0.6649, 0.5735], ["N", 0.3363, 0.0018, 0.5713], ["N", 0.1694, 0.1647, 0.5715], ["N", 0.3325, 0.5006, 0.5735], ["N", 0.4973, 0.8337, 0.5742], ["N", 0.5014, 0.3369, 0.5719], ["N", 0.6678, 0.6668, 0.5712], ["N", 0.8297, 0.0, 0.5725], ["N", 0.6676, 0.167, 0.5723], ["N", 0.8364, 0.5001, 0.5747], ["N", 0.9969, 0.8331, 0.5732], ["N", 0.0026, 0.3334, 0.574], ["Ga", 0.1654, 0.6649, 0.5327], ["Ga", 0.3341, 0.0004, 0.5313], ["Ga", 0.1674, 0.1668, 0.5312], ["Ga", 0.3332, 0.5002, 0.5323], ["Ga", 0.4989, 0.8333, 0.5325], ["Ga", 0.5005, 0.3343, 0.5315], ["Ga", 0.6672, 0.6665, 0.5315], ["Ga", 0.8324, 0.0004, 0.5317], ["Ga", 0.6669, 0.1665, 0.5318], ["Ga", 0.8351, 0.5006, 0.5331], ["Ga", 0.9987, 0.8326, 0.5321], ["Ga", 0.0004, 0.334, 0.533], ["N", 0.0, 0.5, 0.5186], ["N", 0.1667, 0.8333, 0.5186], ["N", 0.0, 0.0, 0.5186], ["N", 0.1667, 0.3333, 0.5186], ["N", 0.3333, 0.6667, 0.5186], ["N", 0.3333, 0.1667, 0.5186], ["N", 0.5, 0.5, 0.5186], ["N", 0.6667, 0.8333, 0.5186], ["N", 0.5, 0.0, 0.5186], ["N", 0.6667, 0.3333, 0.5186], ["N", 0.8333, 0.6667, 0.5186], ["N", 0.8333, 0.1667, 0.5186], ["Ga", 0.0, 0.5, 0.4777], ["Ga", 0.1667, 0.8333, 0.4777], ["Ga", 0.0, 0.0, 0.4777], ["Ga", 0.1667, 0.3333, 0.4777], ["Ga", 0.3333, 0.6667, 0.4777], ["Ga", 0.3333, 0.1667, 0.4777], ["Ga", 0.5, 0.5, 0.4777], ["Ga", 0.6667, 0.8333, 0.4777], ["Ga", 0.5, 0.0, 0.4777], ["Ga", 0.6667, 0.3333, 0.4777], ["Ga", 0.8333, 0.6667, 0.4777], ["Ga", 0.8333, 0.1667, 0.4777], ["N", 0.1667, 0.6667, 0.4643], ["N", 0.3333, 1.0, 0.4643], ["N", 0.1667, 0.1667, 0.4643], ["N", 0.3333, 0.5, 0.4643], ["N", 0.5, 0.8333, 0.4643], ["N", 0.5, 0.3333, 0.4643], ["N", 0.6667, 0.6667, 0.4643], ["N", 0.8333, 1.0, 0.4643], ["N", 0.6667, 0.1667, 0.4643], ["N", 0.8333, 0.5, 0.4643], ["N", 0.0, 0.8333, 0.4643], ["N", 1.0, 0.3333, 0.4643], ["Ga", 0.1667, 0.6667, 0.4234], ["Ga", 0.3333, 1.0, 0.4234], ["Ga", 0.1667, 0.1667, 0.4234], ["Ga", 0.3333, 0.5, 0.4234], ["Ga", 0.5, 0.8333, 0.4234], ["Ga", 0.5, 0.3333, 0.4234], ["Ga", 0.6667, 0.6667, 0.4234], ["Ga", 0.8333, 1.0, 0.4234], ["Ga", 0.6667, 0.1667, 0.4234], ["Ga", 0.8333, 0.5, 0.4234], ["Ga", 0.0, 0.8333, 0.4234], ["Ga", 1.0, 0.3333, 0.4234], ["N", 0.0, 0.5, 0.4101], ["N", 0.1667, 0.8333, 0.4101], ["N", 0.0, 0.0, 0.4101], ["N", 0.1667, 0.3333, 0.4101], ["N", 0.3333, 0.6667, 0.4101], ["N", 0.3333, 0.1667, 0.4101], ["N", 0.5, 0.5, 0.4101], ["N", 0.6667, 0.8333, 0.4101], ["N", 0.5, 0.0, 0.4101], ["N", 0.6667, 0.3333, 0.4101], ["N", 0.8333, 0.6667, 0.4101], ["N", 0.8333, 0.1667, 0.4101], ["Ga", 0.0, 0.5, 0.3692], ["Ga", 0.1667, 0.8333, 0.3692], ["Ga", 0.0, 0.0, 0.3692], ["Ga", 0.1667, 0.3333, 0.3692], ["Ga", 0.3333, 0.6667, 0.3692], ["Ga", 0.3333, 0.1667, 0.3692], ["Ga", 0.5, 0.5, 0.3692], ["Ga", 0.6667, 0.8333, 0.3692], ["Ga", 0.5, 0.0, 0.3692], ["Ga", 0.6667, 0.3333, 0.3692], ["Ga", 0.8333, 0.6667, 0.3692], ["Ga", 0.8333, 0.1667, 0.3692], ["N", 0.1667, 0.6667, 0.3558], ["N", 0.3333, 1.0, 0.3558], ["N", 0.1667, 0.1667, 0.3558], ["N", 0.3333, 0.5, 0.3558], ["N", 0.5, 0.8333, 0.3558], ["N", 0.5, 0.3333, 0.3558], ["N", 0.6667, 0.6667, 0.3558], ["N", 0.8333, 1.0, 0.3558], ["N", 0.6667, 0.1667, 0.3558], ["N", 0.8333, 0.5, 0.3558], ["N", 0.0, 0.8333, 0.3558], ["N", 1.0, 0.3333, 0.3558], ["H", 0.3333, 1.0, 0.3345], ["H", 0.1667, 0.1667, 0.3345], ["H", 0.3333, 0.5, 0.3345], ["H", 0.5, 0.8333, 0.3345], ["H", 0.6667, 0.6667, 0.3345], ["H", 0.6667, 0.1667, 0.3345], ["H", 0.8333, 0.5, 0.3345], ["H", 0.0, 0.8333, 0.3345], ["H", 1.0, 0.3333, 0.3345], ["Ga", 0.9998, 0.5076, 0.9972], ["Ga", 0.1695, 0.8365, 0.9996], ["Ga", 0.0026, 0.0003, 0.0014], ["Ga", 0.1706, 0.3331, 0.9986], ["Ga", 0.3285, 0.664, 0.9993], ["Ga", 0.3317, 0.1655, 0.0019], ["Ga", 0.5063, 0.5046, 0.9991], ["Ga", 0.6611, 0.8294, 0.0008], ["Ga", 0.4974, 0.9991, 0.0012], ["Ga", 0.667, 0.329, 0.0002], ["Ga", 0.8356, 0.6687, 0.0023], ["Ga", 0.8329, 0.1653, 0.001], ["N", 0.1641, 0.6653, 0.0133], ["N", 0.3364, 0.0032, 0.0146], ["N", 0.1663, 0.1684, 0.0151], ["N", 0.3365, 0.4994, 0.0125], ["N", 0.4946, 0.8311, 0.0133], ["N", 0.5025, 0.3353, 0.0122], ["N", 0.6694, 0.6687, 0.0145], ["N", 0.8315, 0.9973, 0.0127], ["N", 0.667, 0.1648, 0.0148], ["N", 0.8313, 0.4972, 0.0131], ["N", 0.0022, 0.8353, 0.0144], ["N", 0.0023, 0.3378, 0.0104], ["Ga", 0.166, 0.6664, 0.0537], ["Ga", 0.3335, 0.0001, 0.0547], ["Ga", 0.1666, 0.1673, 0.0548], ["Ga", 0.3338, 0.4997, 0.0535], ["Ga", 0.4985, 0.8328, 0.0542], ["Ga", 0.5007, 0.3341, 0.0537], ["Ga", 0.6669, 0.6668, 0.0546], ["Ga", 0.8331, 0.9993, 0.0541], ["Ga", 0.6663, 0.1663, 0.0548], ["Ga", 0.8335, 0.4992, 0.054], ["Ga", 0.0011, 0.834, 0.0546], ["Ga", 0.0012, 0.3352, 0.053], ["N", 0.0, 0.5, 0.0676], ["N", 0.1667, 0.8333, 0.0676], ["N", 0.0, 0.0, 0.0676], ["N", 0.1667, 0.3333, 0.0676], ["N", 0.3333, 0.6667, 0.0676], ["N", 0.3333, 0.1667, 0.0676], ["N", 0.5, 0.5, 0.0676], ["N", 0.6667, 0.8333, 0.0676], ["N", 0.5, 0.0, 0.0676], ["N", 0.6667, 0.3333, 0.0676], ["N", 0.8333, 0.6667, 0.0676], ["N", 0.8333, 0.1667, 0.0676], ["Ga", 0.0, 0.5, 0.1085], ["Ga", 0.1667, 0.8333, 0.1085], ["Ga", 0.0, 0.0, 0.1085], ["Ga", 0.1667, 0.3333, 0.1085], ["Ga", 0.3333, 0.6667, 0.1085], ["Ga", 0.3333, 0.1667, 0.1085], ["Ga", 0.5, 0.5, 0.1085], ["Ga", 0.6667, 0.8333, 0.1085], ["Ga", 0.5, 0.0, 0.1085], ["Ga", 0.6667, 0.3333, 0.1085], ["Ga", 0.8333, 0.6667, 0.1085], ["Ga", 0.8333, 0.1667, 0.1085], ["N", 0.1667, 0.6667, 0.1219], ["N", 0.3333, 1.0, 0.1219], ["N", 0.1667, 0.1667, 0.1219], ["N", 0.3333, 0.5, 0.1219], ["N", 0.5, 0.8333, 0.1219], ["N", 0.5, 0.3333, 0.1219], ["N", 0.6667, 0.6667, 0.1219], ["N", 0.8333, 1.0, 0.1219], ["N", 0.6667, 0.1667, 0.1219], ["N", 0.8333, 0.5, 0.1219], ["N", 0.0, 0.8333, 0.1219], ["N", 1.0, 0.3333, 0.1219], ["Ga", 0.1667, 0.6667, 0.1628], ["Ga", 0.3333, 1.0, 0.1628], ["Ga", 0.1667, 0.1667, 0.1628], ["Ga", 0.3333, 0.5, 0.1628], ["Ga", 0.5, 0.8333, 0.1628], ["Ga", 0.5, 0.3333, 0.1628], ["Ga", 0.6667, 0.6667, 0.1628], ["Ga", 0.8333, 1.0, 0.1628], ["Ga", 0.6667, 0.1667, 0.1628], ["Ga", 0.8333, 0.5, 0.1628], ["Ga", 0.0, 0.8333, 0.1628], ["Ga", 1.0, 0.3333, 0.1628], ["N", 0.0, 0.5, 0.1762], ["N", 0.1667, 0.8333, 0.1762], ["N", 0.0, 0.0, 0.1762], ["N", 0.1667, 0.3333, 0.1762], ["N", 0.3333, 0.6667, 0.1762], ["N", 0.3333, 0.1667, 0.1762], ["N", 0.5, 0.5, 0.1762], ["N", 0.6667, 0.8333, 0.1762], ["N", 0.5, 0.0, 0.1762], ["N", 0.6667, 0.3333, 0.1762], ["N", 0.8333, 0.6667, 0.1762], ["N", 0.8333, 0.1667, 0.1762], ["Ga", 0.0, 0.5, 0.2171], ["Ga", 0.1667, 0.8333, 0.2171], ["Ga", 0.0, 0.0, 0.2171], ["Ga", 0.1667, 0.3333, 0.2171], ["Ga", 0.3333, 0.6667, 0.2171], ["Ga", 0.3333, 0.1667, 0.2171], ["Ga", 0.5, 0.5, 0.2171], ["Ga", 0.6667, 0.8333, 0.2171], ["Ga", 0.5, 0.0, 0.2171], ["Ga", 0.6667, 0.3333, 0.2171], ["Ga", 0.8333, 0.6667, 0.2171], ["Ga", 0.8333, 0.1667, 0.2171], ["N", 0.1667, 0.6667, 0.2304], ["N", 0.3333, 1.0, 0.2304], ["N", 0.1667, 0.1667, 0.2304], ["N", 0.3333, 0.5, 0.2304], ["N", 0.5, 0.8333, 0.2304], ["N", 0.5, 0.3333, 0.2304], ["N", 0.6667, 0.6667, 0.2304], ["N", 0.8333, 1.0, 0.2304], ["N", 0.6667, 0.1667, 0.2304], ["N", 0.8333, 0.5, 0.2304], ["N", 0.0, 0.8333, 0.2304], ["N", 1.0, 0.3333, 0.2304], ["H", 0.3333, 1.0, 0.2518], ["H", 0.1667, 0.1667, 0.2518], ["H", 0.3333, 0.5, 0.2518], ["H", 0.5, 0.8333, 0.2518], ["H", 0.6667, 0.6667, 0.2518], ["H", 0.6667, 0.1667, 0.2518], ["H", 0.8333, 0.5, 0.2518], ["H", 0.0, 0.8333, 0.2518], ["H", 1.0, 0.3333, 0.2518], ["P", 0.852, 0.9346, 0.838], ["P", 0.5657, 0.3113, 0.6882], ["O", 0.5575, 0.5412, 0.9617], ["O", 0.8083, 0.1555, 0.626], ["O", 0.5063, 0.0417, 0.6251], ["O", 0.0045, 0.7225, 0.9212], ["O", 0.303, 0.1557, 0.9638], ["O", 0.1768, 0.5568, 0.7534], ["O", 0.0882, 0.9125, 0.8775], ["O", 0.3073, 0.8201, 0.7399], ["O", 0.4414, 0.6709, 0.8717], ["P", 0.3024, 0.6207, 0.9313], ["O", 0.2875, 0.0272, 0.7532], ["P", 0.4199, 0.5482, 0.8512], ["O", 0.9749, 0.3087, 0.8276], ["O", 0.5256, 0.0252, 0.9621], ["P", 0.7704, 0.4552, 0.8956], ["O", 0.6433, 0.3064, 0.6232], ["O", 0.9024, 0.9476, 0.6798], ["O", 0.6656, 0.1535, 0.8671], ["O", 0.2017, 0.6418, 0.8586], ["O", 0.8587, 0.6853, 0.9642], ["P", 0.9093, 0.2804, 0.6451], ["O", 0.7348, 0.1757, 0.803], ["O", 0.3823, 0.927, 0.789], ["P", 0.1136, 0.9456, 0.8463], ["O", 0.4298, 0.867, 0.8442], ["La", 0.0623, 0.3601, 0.8764], ["O", 0.2874, 0.4176, 0.7129], ["O", 0.193, 0.4955, 0.9161], ["O", 0.4464, 0.6196, 0.9274], ["O", 0.4345, 0.3269, 0.6938], ["P", 0.3503, 0.7156, 0.8503], ["O", 0.3803, 0.18, 0.6223], ["O", 0.9392, 0.9453, 0.7617], ["P", 0.4069, 0.4, 0.7213], ["O", 0.5291, 0.0504, 0.7486], ["O", 0.3121, 0.4067, 0.8597], ["La", 0.0635, 0.4007, 0.7136], ["O", 0.7337, 0.5406, 0.8742], ["O", 0.1984, 0.8951, 0.6213], ["O", 0.6083, 0.7914, 0.9638], ["O", 0.5376, 0.5083, 0.7334], ["O", 0.0484, 0.8201, 0.8268], ["O", 0.6422, 0.6781, 0.6663], ["O", 0.8026, 0.8432, 0.8127], ["P", 0.587, 0.671, 0.9438], ["O", 0.7801, 0.5137, 0.9255], ["O", 0.1941, 0.8542, 0.9635], ["O", 0.99, 0.4079, 0.6267], ["O", 0.6717, 0.2868, 0.9617], ["O", 0.9428, 0.1435, 0.7889], ["O", 0.1484, 0.1011, 0.6617], ["La", 0.4951, 0.1005, 0.8263], ["O", 0.1768, 0.2917, 0.9607], ["P", 0.0936, 0.1642, 0.6395], ["P", 0.1007, 0.7749, 0.6406], ["O", 0.4233, 0.7636, 0.6679], ["O", 0.627, 0.3158, 0.8989], ["O", 0.9907, 0.043, 0.6213], ["P", 0.6465, 0.6614, 0.6354], ["O", 0.3377, 0.2604, 0.7409], ["O", 0.3767, 0.6176, 0.8267], ["O", 0.2864, 0.6463, 0.6247], ["P", 0.6562, 0.4898, 0.8438], ["O", 0.948, 0.1532, 0.8944], ["O", 0.0774, 0.717, 0.7649], ["O", 0.0817, 0.6309, 0.7155], ["O", 0.0149, 0.2251, 0.6565], ["O", 0.7027, 0.723, 0.9232], ["O", 0.564, 0.3364, 0.8439], ["O", 0.1907, 0.7437, 0.6608], ["O", 0.7922, 0.1422, 0.9627], ["O", 0.7603, 0.5553, 0.8211], ["O", 0.1966, 0.5256, 0.6712], ["O", 0.7781, 0.6645, 0.6243], ["P", 0.5087, 0.1781, 0.6334], ["O", 0.5668, 0.5687, 0.8441], ["P", 0.6401, 0.1404, 0.7244], ["O", 0.2747, 0.6042, 0.9633], ["O", 0.3301, 0.7601, 0.9206], ["P", 0.0109, 0.1001, 0.7646], ["La", 0.2399, 0.9112, 0.9199], ["O", 0.7928, 0.863, 0.8651], ["P", 0.2802, 0.6619, 0.6568], ["O", 0.02, 0.829, 0.6586], ["La", 0.9055, 0.7375, 0.7883], ["P", 0.3097, 0.1698, 0.7668], ["P", 0.1492, 0.6714, 0.744], ["P", 0.6647, 0.1502, 0.9526], ["O", 0.0336, 0.191, 0.74], ["O", 0.2639, 0.047, 0.8394], ["O", 0.6937, 0.434, 0.6798], ["P", 0.3749, 0.9506, 0.7589], ["O", 0.1652, 0.1409, 0.7784], ["O", 0.6742, 0.1406, 0.92], ["O", 0.1178, 0.9567, 0.7049], ["O", 0.6519, 0.8006, 0.6232], ["O", 0.5035, 0.1826, 0.6659], ["O", 0.4189, 0.2176, 0.7884], ["O", 0.031, 0.0298, 0.9631], ["La", 0.6662, 0.9022, 0.6716], ["P", 0.0415, 0.9539, 0.6801], ["O", 0.8545, 0.2949, 0.6723], ["O", 0.2037, 0.2865, 0.6228], ["P", 0.917, 0.6225, 0.9434], ["O", 0.0047, 0.6528, 0.6221], ["O", 0.9701, 0.536, 0.9589], ["P", 0.5982, 0.1612, 0.8931], ["O", 0.5664, 0.2273, 0.7148], ["O", 0.8889, 0.4382, 0.8872], ["O", 0.5155, 0.5331, 0.6234], ["O", 0.02, 0.0221, 0.8395], ["O", 0.7814, 0.2341, 0.7352], ["La", 0.9155, 0.9552, 0.907], ["O", 0.1702, 0.1245, 0.9208], ["P", 0.8658, 0.1821, 0.813], ["O", 0.4445, 0.0712, 0.8951], ["O", 0.8144, 0.053, 0.8341], ["O", 0.621, 0.0359, 0.7023], ["P", 0.1729, 0.1557, 0.9514]]}, "definitions": "The barrier for holes is the channel's valence edge less the insulator's, and that for electrons is the insulator's conduction edge less the channel's. By our own rule, the glass's valence edge passes over one filled level for every 20 anions, which in oxides usually puts it 0.2 to 0.7 eV under the highest, and with nitrogen can put it further. Its conduction edge passes over up to as many empty levels that are spread over fewer than ten atoms.", "run_times": ["r²SCAN and HSE06 on the channel's crystal (4 atoms): 11 s on 16 vCPUs (Intel Xeon).", "melt, quench and vibrations of the glass with PET-MAD, 6 runs (99 atoms): 812 to 2,364 s each on 4 vCPUs (AMD EPYC, Intel Xeon).", "r²SCAN relaxation of the glass in the DFT code, 6 runs (99 atoms): 220 to 445 s each on 16 vCPUs (AMD EPYC).", "levels of the glass in the DFT code, once with HSE06 and twice with dielectric-dependent PBE0, 6 runs (99 atoms): 234 to 857 s each on 16 vCPUs (AMD EPYC, Intel Xeon).", "melt and quench of the insulator on the channel with PET-MAD, 10 runs (289 atoms): 645 to 1,765 s each on 16 vCPUs (AMD EPYC, Intel Xeon).", "r²SCAN relaxation of the stack in the DFT code, 10 runs (379 atoms): 532 to 1,893 s each on 16 vCPUs (AMD EPYC, Intel Xeon)."]}